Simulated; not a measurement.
{"subject": "Diffusion of one Mn adatom on Ru(0001) under 3% of biaxial tension", "series": ["Adatoms on Ru(0001) under 3% of biaxial tension, in which the adatom changes", "Mn adatoms on Ru(0001), under strain, in which the biaxial strain changes"], "substrate": "The cell has Ru₆₄ and one adatom, in 11.11 × 11.11 Å at 60°, and is 21.9 Å high. It was cut from the hcp crystal (a = 2.697 Å in r²SCAN+rVV10, and r²SCAN+rVV10's c/a of 1.577), with close-packed rows along x, and its lowest 32 atoms are held. The clean slab was relaxed in each semilocal method, also from one random shake, which found nothing lower by over 0.02 eV. No other reconstruction was tried, whatever the real face does.", "method": {"r²SCAN+rVV10": "Plane-wave PAW in the DFT code, with a cutoff of 510 eV (the middle of a smooth one), 3 × 3 k-points centred on Γ, Gaussian smearing of 0.15 eV extrapolated to zero, and a dipole correction. Spin is collinear, with a free moment. Each site and saddle is converged to 0.03 eV/Å on DFT's own forces, and each saddle's DFT curvature along its path is negative or nearly zero, unless a doubt says otherwise. Forces had an SCF tolerance of 1e-6 eV an atom, which is looser than the default. Each energy had the default, and the program's search for lower electronic states.", "PBEsol": "Converged in the same way at its own lattice constant (-0.2%), with a cutoff of 420 eV. Its points began at r²SCAN+rVV10's, and it had no search of its own for other sites or paths.", "RPBE": "Converged in the same way at its own lattice constant (+1.4%), with a cutoff of 420 eV. Its points began at r²SCAN+rVV10's, and it had no search of its own for other sites or paths.", "search": "The learned potential PET-OMat-S v1.0.0, corrected to this case's 18 r²SCAN+rVV10 points, proposed the structures. From 6 unlike places it found 2 sites and traced 2 paths between sites, and 5 exchanges with one surface atom, of which DFT followed the lowest if it came within about 0.6 eV of the hops. Every energy here is DFT's, but which sites a saddle joins, and the stability of each point in other directions, rest on that corrected potential. An exchange that DFT didn't follow can still end far below the adatom's lowest site.", "left_out": "The energies have no zero-point or thermal part, and no spin–orbit coupling. The cell is neutral, and the surface has no defects but those named."}, "known_errors": ["No measurement on a strained, capped, alloyed or partly covered metal was compared. Against 87 measured barriers on flat faces, mostly of metals, r²SCAN+rVV10's median error is 26% (0.08 eV), more often too high than too low, which misses our mark of 20%. Between cases that share an adatom or a substrate and differ by over 0.1 eV, it has the right order in 169 of 186 pairs, with a mean error of 47% of the mean difference. The measurements have errors too, and those of different laboratories sometimes differ severalfold. On the 67 that all three have, the median errors are 25% in r²SCAN+rVV10, 26% in PBEsol and 19% in RPBE.", "Against 26 measured adsorption energies of metal atoms, nearly all on metals, r²SCAN+rVV10's median error is 26% (0.53 eV; always guessing the measured median gives 15%), and it binds too strongly in 21. That misses our mark of 10%.", "A harder search from other starts, begun on another potential, was made for 24 random cases of this sort. It changed none of 31 barriers by over 0.03 eV, and 2 more had a value in only one of the searches. Rearranged structures are only met by chance, and it met one over 0.1 eV below the usual search's lowest in 1 of those cases. In one its lowest site was 1.6 eV (20%) higher.", "In 15 random cases on flat metals, two more layers with a finer k-mesh and more vacuum changed barriers by a mean of 0.01 eV (2% of their mean size) and at most 0.03 eV, and adsorption energies by a mean of 0.04 eV (1% or less of their mean size) and at most 0.14 eV. In 1 case the larger cell gave no barrier. In one more the two cells' lowest sites were unlike structures, 2.8 eV apart.", "In 11 random cases on flat metals, a wider cell changed barriers by a mean of 0.01 eV (3% of their mean size) and at most 0.07 eV, and adsorption energies by a mean of 0.04 eV (1% of their mean size) and at most 0.11 eV. In one more the two cells' lowest sites were unlike structures, 1.1 eV apart."], "meanings": "An adsorption energy is from the clean slab and the free atom, and is negative where the atom binds. A barrier for hopping is the highest saddle on the lowest route that was found from the adatom's lowest site to a copy of it, less that site's energy. A structure counts as rearranged, and not as a site, if an atom of the slab has left its place, or if the adatom lies over 2 Å below where it would touch the slab from above (by covalent radii).", "doubts": ["Some of these results are doubtful; see the notes after them."], "energies_eV": {"barrier for hopping, in the easiest direction": {"r²SCAN+rVV10": 0.209, "PBEsol": 0.263, "RPBE": 0.193}, "adsorption energy": {"r²SCAN+rVV10": -3.772, "PBEsol": -4.094, "RPBE": -3.129}}, "agreement_between_methods": ["The barrier for hopping spans 0.070 eV among these 3 methods, or 32% of their mean size.", "The adsorption energy spans 0.965 eV among these 3 methods, or 26% of their mean size.", "They agree on the sign of each energy that more than one of them gives."], "rates_per_second": {"about": "At 25, 100, 250 and 400 °C, for crossing one copy of that saddle from the site that its barrier counts from, by transition-state theory with no tunnelling or recrossing. Every method takes r²SCAN+rVV10's prefactors, which treat the adatom alone, on a held slab, as a quantum harmonic oscillator. The prefactors haven't been checked against measurements, and an error of 0.1 eV in a barrier changes a rate 49-fold at 25 °C and 5.6-fold at 400 °C.", "hopping, in the easiest direction": {"prefactor": "2.5e12, 2.5e12, 2.5e12, 2.5e12 (from vibrations of 2.9, 2.9 and 5.4 THz at the site, and 3.3 and 5.6 THz across the saddle)", "r²SCAN+rVV10": "7.3e8, 3.7e9, 2.4e10, 6.8e10", "PBEsol": "8.9e7, 7.0e8, 7.3e9, 2.7e10", "RPBE": "1.4e9, 6.2e9, 3.4e10, 8.9e10", "fastest_over_slowest": "15, 8.8, 4.7, 3.3"}}, "routes_in_r²SCAN+rVV10": {"barrier for hopping, in the easiest direction": "Routes of this height span the whole plane. On the corrected potential one of them has 2 moves, of 1.6 and 1.6 Å, and advances by (-1.4, -2.4) Å."}, "sites_and_saddles_in_r²SCAN+rVV10": {"lowest site": {"place": "an hcp hollow (above an atom of the second layer)", "nearest_neighbours_A": "3 Ru at 2.53", "height_over_the_clean_slab's_outermost_atom_A": 1.88, "most_displaced_atom_of_the_slab": "Ru, by 0.12 Å", "adatom's_Bader_charge_e": 0.56, "adatom's_Hirshfeld_moment_muB": 4.39, "cell's_moment_muB": 4.83, "change_in_the_work_function_eV": -0.42, "atoms_around_the_adatom_A": "Mn 0.00 0.00 0.00; Ru 0.00 1.72 -1.85; Ru 1.49 -0.86 -1.85; Ru -1.49 -0.86 -1.85; Ru 2.78 1.60 -1.87; Ru 0.00 -3.21 -1.87; Ru -2.78 1.60 -1.87; Ru 0.00 0.00 -3.87"}, "saddle of the hop": {"energy_over_the_lowest_site_eV": 0.209, "place": "0.3 Å from a bridge", "nearest_neighbours_A": "2 Ru at 2.49, 1 Ru at 2.87", "height_over_the_clean_slab's_outermost_atom_A": 1.97, "most_displaced_atom_of_the_slab": "Ru, by 0.11 Å", "adatom's_Bader_charge_e": 0.57, "adatom's_Hirshfeld_moment_muB": 4.56, "cell's_moment_muB": 4.98, "change_in_the_work_function_eV": -0.51, "adatom's_rough_share_of_the_motion_along_the_path": 0.97, "atoms_around_the_adatom_A": "Mn 0.00 0.00 0.00; Ru -1.50 0.30 -1.96; Ru 1.50 0.30 -1.96; Ru 0.00 -2.11 -1.94; Ru 0.00 2.72 -1.95; Ru -2.76 -2.08 -1.97; Ru 2.77 -2.08 -1.97; Ru 0.00 1.11 -3.97"}, "other site 1": {"energy_over_the_lowest_site_eV": 0.196, "place": "an fcc hollow (above no atom of the second layer)", "nearest_neighbours_A": "3 Ru at 2.57", "height_over_the_clean_slab's_outermost_atom_A": 1.97, "most_displaced_atom_of_the_slab": "Ru, by 0.08 Å", "adatom's_Bader_charge_e": 0.57, "adatom's_Hirshfeld_moment_muB": 4.56, "cell's_moment_muB": 4.25, "change_in_the_work_function_eV": -0.5, "atoms_around_the_adatom_A": "Mn 0.00 0.00 0.00; Ru -1.45 0.84 -1.95; Ru 0.00 -1.68 -1.95; Ru 1.46 0.84 -1.95; Ru -2.76 -1.60 -1.95; Ru 0.00 3.19 -1.95; Ru 2.77 -1.60 -1.95"}}, "clean_surface": {"work_function_eV": {"r²SCAN+rVV10": 4.99, "PBEsol": 5.04, "RPBE": 4.7}, "top_layer's_d_band_centre_from_the_Fermi_level_eV": {"r²SCAN+rVV10": {"Ru": -1.47}}}, "free_atom": {"moment_muB": {"r²SCAN+rVV10": 5.0, "PBEsol": 5.0, "RPBE": 5.0}}, "notes_on_the_results": {"doubts": ["For the lowest site, the program warned in r²SCAN+rVV10 that a lower magnetic order may exist.", "For the saddle of the hop, the program warned in r²SCAN+rVV10 that it couldn't confirm the electronic state as the lowest."]}, "run_times": ["r²SCAN+rVV10 relaxation of a bulk metal in the DFT code (2 atoms): 12 s on 8 vCPUs (AMD EPYC).", "r²SCAN+rVV10 relaxation of a clean slab (64 atoms): 934 s on 16 vCPUs (AMD EPYC).", "search for sites and paths on the learned potential PET-OMat-S v1.0.0 (65 atoms): 140 s on 8 vCPUs (AMD EPYC).", "r²SCAN+rVV10 single points that steer the search in the DFT code, 3 runs (65 atoms): 388 to 887 s each on 16 vCPUs (AMD EPYC, Intel Xeon).", "search for sites and paths on the learned potential PET-OMat-S v1.0.0, corrected to the DFT points so far, 2 runs (65 atoms): 91 to 199 s each on 8 vCPUs (AMD EPYC).", "r²SCAN+rVV10 points that settle a minimum, and its search for lower states, in the DFT code, 2 runs (65 atoms): 1,573 to 2,114 s each on 16 vCPUs (Intel Xeon).", "r²SCAN+rVV10 points that settle a saddle, and its search for lower states, in the DFT code (65 atoms): 6,874 s on 16 vCPUs (Intel Xeon).", "r²SCAN+rVV10 single point of a clean slab, with the search for lower states, in the DFT code (64 atoms): 1,364 s on 16 vCPUs (AMD EPYC).", "r²SCAN+rVV10 states of a free atom in the DFT code (1 atoms): 39 s on 8 vCPUs (AMD EPYC).", "r²SCAN+rVV10 single points for the adatom's vibrations in the DFT code, 2 runs (65 atoms): 1,117 to 1,293 s each on 16 vCPUs (Intel Xeon).", "PBEsol relaxation of a bulk metal in the DFT code (2 atoms): 8 s on 8 vCPUs (AMD EPYC).", "PBEsol relaxation of a clean slab, 2 runs (64 atoms): 25 to 280 s each on 16 vCPUs (AMD EPYC).", "PBEsol single point of a clean slab, with the search for lower states, in the DFT code (64 atoms): 391 s on 16 vCPUs (AMD EPYC).", "PBEsol states of a free atom in the DFT code (1 atoms): 10 s on 8 vCPUs (AMD EPYC).", "PBEsol points that settle a minimum, and its search for lower states, in the DFT code, 2 runs (65 atoms): 690 to 2,231 s each on 16 vCPUs (Intel Xeon).", "PBEsol points that settle a saddle, and its search for lower states, in the DFT code (65 atoms): 1,035 s on 16 vCPUs (Intel Xeon).", "RPBE relaxation of a bulk metal in the DFT code (2 atoms): 8 s on 8 vCPUs (AMD EPYC).", "RPBE relaxation of a clean slab, 2 runs (64 atoms): 18 to 343 s each on 16 vCPUs (AMD EPYC).", "RPBE single point of a clean slab, with the search for lower states, in the DFT code (64 atoms): 341 s on 16 vCPUs (AMD EPYC).", "RPBE states of a free atom in the DFT code (1 atoms): 13 s on 8 vCPUs (AMD EPYC).", "RPBE points that settle a minimum, and its search for lower states, in the DFT code, 2 runs (65 atoms): 376 to 892 s each on 16 vCPUs (Intel Xeon).", "RPBE points that settle a saddle, and its search for lower states, in the DFT code (65 atoms): 391 s on 16 vCPUs (Intel Xeon)."]}